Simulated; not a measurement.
{"formula": "MgNiSn3", "space_group": "C2/m", "property": "optical response and colour of a metal", "method": {"name": "r²SCAN", "program": "dft", "known_error": "In our tests on 21 metals, its reflectance near 633 nm missed the measured one by 4 percentage points in the median, but by 19 to 28 in copper, TiN and AuAl₂, and in an earlier test by 38 in VN."}, "notes": ["The spectrum is that of independent particles, without local fields or spin–orbit coupling. The free electrons' damping isn't calculated, but taken as 0.1 eV. The transitions between bands are smeared by 0.1 eV, and their lifetimes, which would smooth peaks and dips, are left out.", "A reflectance is a flat surface's at normal incidence, and the colour is that of its mirror reflection in daylight. They and ε are means over polarisations. The film is free-standing and has that mean ε, and the sunlight is AM1.5G. The sphere is far smaller than the wavelength, and a value for a range is a mean over photon energy. The dip is the lowest clear local minimum from 390 to 750 nm, and its place is only rough.", "The lowest plasmon is taken as the first energy at which ε₁ rises through zero with an ε₂ under 2, or under 5 if that zero is sharp. The strongest peak of energy loss can lie far higher. Over 8 eV ε₁ often grazes zero, so the plasmon can be many eV wide, and another zero could have counted. Its energy hasn't been tested against measurement.", "The remaining notes are on the crystal's structure and ground state.", "r²SCAN puts grey tin, the reference for Sn, about 0.1 eV per atom too far below white tin, the metal (against the real difference in Mehl et al., arXiv:2010.07168). So a metal's formation energy can be about 0.1 eV too high for each Sn atom, as our fit to measured intermetallics also finds, with a wide scatter. That changes its energy above the hull only where elemental Sn is a competing phase."], "values": {"unscreened_plasma_energy_of_free_electrons_eV": 4.71, "least_unscreened_plasma_energy_over_polarisations_eV": 3.13, "polarisation_of_plasmon_and_onset": "in the direction in which the crystal conducts best", "lowest_plasmon_eV": 13.89, "interband_onset_eV": null, "reflectance_percent": {"450 nm": 60, "550 nm": 64, "633 nm": 69, "650 nm": 69}, "permittivity_at_633_nm": {"ε1": -13, "ε2": 23}, "dip_in_reflectance": {"wavelength_nm": 440, "reflectance_percent": 60}, "interband_ε2": {"0.5 eV": 116, "0.75 eV": 89, "1 eV": 58, "1.25 eV": 40, "1.5 eV": 34, "2 eV": 22, "3 eV": 18, "5 eV": 4.9}, "plasmonic_quality_−ε1/ε2_at_633_nm": 0.57, "colour_CIELAB": {"L*": 84, "a*": 2, "b*": 3, "C*": 4}, "sunlight_absorbed_by_an_opaque_piece_percent": 30, "daylight_through_a_10_nm_film_percent": 19, "width_of_hyperbolic_range_eV": 0.0, "absorption_of_a_small_sphere_in_water_um2_per_um3": {"400 to 700 nm": 12, "700 to 1350 nm": 3.2}, "mean_interband_ε2_from_800_to_2500_nm": 63}, "structure": {"cell": {"a": 20.782, "b": 3.463, "c": 6.336, "beta": 103.03}, "sites": [["Mg", "4i", 0.0835, 0, 0.125], ["Ni", "4i", 0.3465, 0, 0.0941], ["Sn", "4i", 0.1417, 0, 0.599], ["Sn", "4i", 0.2261, 0, 0.1839], ["Sn", "4i", 0.4767, 0, 0.2602]], "relaxed_in": "r²SCAN", "starting_structure": "a calculated one from the Alexandria database"}, "ground_state": {"method": "r²SCAN", "program": "dft", "energy_above_hull_meV_per_atom": 144, "magnetic_order": "none"}, "notes_on_the_results": {"notes": ["The free electrons' plasma energy is 4.71 eV (6.0 along b, 4.5 at 27° from c and 3.1 at 40° from a). The plasmon is given for light polarised in the direction in which the crystal conducts best. With the transitions between bands, the lowest plasmon lies at 13.89 eV, where that polarisation's ε₁ rises through zero and ε₂, with the free electrons' part, is 0.36.", "For light polarised in the direction in which the crystal conducts best, the ε₂ of the transitions between bands is already over 1 at 0.3 eV, the lowest energy that is looked at, so no onset is given. A clear window, in which it stays under 1 just above the plasmon, is looked for only where the plasmon lies under 5 eV.", "At 633 nm, depending on the polarisation, the reflectance runs from 67 to 70%, a contrast of 2 points by the unrounded values.", "The absorption of a small sphere of it in water has no strong, clear peak between 0.5 and 5 eV, but rises to 78 μm² per μm³ by 5 eV. The sphere's plasmon needs ε₁ near −3.5 and a small ε₂.", "From 0.3 eV, the lowest energy that is looked at, to 0.73 eV, ε₁ is negative for one polarisation and positive for another. But to count as hyperbolic it has to be larger in size than ε₂ in both, and no such range is 0.05 eV wide. Within that stretch it comes nearest at 0.52 eV, where ε is −119 + 120i along b and 35 + 113i at 40° from a.", "The remaining notes are on the crystal's structure and ground state.", "The crystal's relaxation began in space group P-1 with 10 atoms in the primitive cell, and ended within 0.03 Å of the higher symmetry of space group C2/m."]}, "run_times": {"this_property": ["r²SCAN single point with independent-particle optics (10 atoms, 312 k-points, 146 bands, k·p interpolation between the k-points): 4.6 min on 16 vCPUs (Intel Xeon)."]}}